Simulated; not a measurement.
{"property": "capture of carriers at a defect's level", "host": "α-quartz SiO₂", "formula": "SiO2", "space_group": "P3_221", "defect": "S on a site of O next to an interstitial K", "symbol": "S_O–K_i", "level": "(+2/+1)", "series": ["Capture at the levels of S_O–K_i in α-quartz SiO₂", "Capture at the (+2/+1) level of S_O in α-quartz SiO₂, alone and with a neighbouring defect", "Capture at the (+2/+1) level of K_i in α-quartz SiO₂, alone and with a neighbouring defect"], "method": "Every value is calculated by DFT, and not measured, in our plane-wave PAW DFT code. Each is under its method's name: the screened hybrid HSE06; DD-r²SCAN, which is r²SCAN with a share of 1/ε∞ = 0.417 of unscreened exact exchange; the middle-range hybrid HISS; or plain r²SCAN, whose gap is too narrow. The cell has 144 sites, on r²SCAN's lattice, with one mean-value k-point and smooth cutoffs centred on 510 eV (HSE06 and HISS) and 540 eV (DD-r²SCAN and r²SCAN). Each charge's start came from a search of many sites, shapes and spins in r²SCAN and HSE06, on an earlier build. HSE06 relaxed those starts. To find two states that a downhill path joins, one charge's structure is then given the other charge and relaxed. Each method relaxed both states at those spins, and followed each along the line through the minima, with closed shells kept unpolarised. Lower electronic states were searched for at both minima's structures, and not at the other points. The points take a looser SCF tolerance than the default, which moved a test's energy by under 0.2 meV. Where the carrier leaves its orbital on the defect, the difference of the two curves is extended as a straight line. Levels have Kumagai and Oba's correction (Phys. Rev. B 89, 195205), and count from that method's own band edges. The ions beyond the cell are added, as a second vibration that a point charge displaces, to the relaxation energies, Huang–Rhys factors, light, barriers and cross-sections. Cross-sections follow Alkauskas, Yan and Van de Walle (Phys. Rev. B 90, 075202), on each method's anharmonic curves. All take HSE06's electron–phonon coupling with the bands within 26 meV of the edge, uncorrected for the cell's charge, and a point charge's Sommerfeld factor at HSE06's harmonic mean mass. That analysis is by our own code. There is no spin–orbit coupling, dispersion term, vibrational entropy or narrowing of the gap by vibrations.", "lab_check": {"result": "This kind missed most of the marks that were set before it was compared with measurements. Only its levels passed. The figures are HSE06's, mostly for Si, Ge and GaN, and no gate oxide or silicon nitride was checked.", "levels": "Passed in HSE06 and DD-r²SCAN, and missed in the other two. 55 of 57 were found, and missed by 0.13 eV on average (10% of the gap), and by up to 0.67. DD-r²SCAN's missed by 0.13, HISS's by 0.18 and r²SCAN's by 0.28. Differences within a host missed by 0.14 eV, which is 90% of their mean size, though those over 0.2 eV had the right sign in 93% of pairs. The only three in oxides (Ga₂O₃ and ZnO) were all about 0.4 eV too shallow (34 to 71% of their depth). HSE06's gaps of GaN and AlN are 8% too narrow, and the other hybrids' 5 to 16% too wide. Oxides' gaps may be further off.", "relaxation_energies": "Missed. 20 were too large by 0.17 eV on average (53% of the measured mean), as an offset and not a factor, and the other hybrids' were larger still. In GaN about 0.07 eV of that comes from how the measured ones are defined. Changes within a host were good to 28%, and those over 0.1 eV had the right sign in 96% of pairs. Ten phonon energies were 37% too low, largely as they leave out the ions beyond the cell.", "light": "Missed. All 16 energies were too low, by 0.45 eV on average (17%; DD-r²SCAN's missed by 12% and HISS's by 11%) and by up to 1.3 in ZnO, though changes over 0.2 eV within a host all had the right sign. Ten widths in GaN were within 11% on average, but their order was unreliable.", "cross_sections": "Missed badly. 30 of 44 got a value. The 16 that release under three times their relaxation energy were off by a median factor of 10, and by up to 10⁵. The other 14 were off by a median factor of about 6,000, and by up to 10¹⁰ or more, nearly all too low, as were all 7 at attractive centres.", "barriers": "Missed. The cross-sections' own had a value for only 11, which missed by 0.02 eV on average, or as much as their size. Of the 16 classical barriers on the curves, 8 were under 0.1 eV, and the rest were 0.12 to 2.3 eV. So a high barrier or a small cross-section here doesn't show that the real capture is slow."}, "known_error": "A random sample, of 69 levels of 25 defects, was repeated in HSE06 in a cell about twice as large, at one k-point. In gaps over 2 eV the levels moved by 0.3% of the gap on average, the relaxation energies by 1.5% of their mean and the barriers by 5% of theirs. In narrower gaps those were 1.3%, 7% and 27%, the last mostly in a few cases. Cross-sections typically moved under twofold, but at worst by over 10⁵ (in Ge). By the later, fuller set of those repeats, about one in nine distances between the minima, and one in seven Huang–Rhys factors, moved by 10% or more. Searching 26 crossings in all coordinates changed their barriers by about 20% of their mean, and lowered 5 by over 0.1 eV. In a small cell, VASP's HSE06 repeated 172 sums of the two relaxation energies to 0.3% of their mean in the wider gaps, and to 0.5% in the narrower. In one more it ended in another electronic state, and was 55% higher. A barrier that rests on an extended curve is rough. Searching 61 defects again, with three times the random moves, found a lower state at 7 of their 183 stable charges (4%).", "definitions": "Q is the mass-weighted distance along the straight line from the higher charge's minimum (x = 0) to the lower's (x = 1). A charge's relaxation energy is its energy at the other's structure above its own minimum. Its phonon energy is from the cell's curvature along Q about that minimum, and its Huang–Rhys factor counts the phonons in its relaxation. A barrier on the curves is the least classical energy at which the two states meet, with the carrier at its band's edge. Tunnelling or a crossing off the line can make a real activation energy far lower, and a repulsive centre's field adds to it. Marcus's is (released − λ)²/4λ, for the mean relaxation energy λ, where the two are within twofold. A capture is inverted if it releases more than the final charge's relaxation energy. Light's energies are vertical ones, between the level and that band's edge. They're given where they lie in the gap and both charges keep the carrier on the defect, and don't show that it glows. A width is at half height, for a Gaussian. It takes one vibration along the line for all those in the cell, and so is narrower than they would give wherever soft and stiff ones both take part. A cross-section is for direct capture by many phonons alone, into one final structure, and is the coefficient over √(3kT/m), with the density-of-states mass. It leaves out capture through excited or hydrogen-like states, other vibrations, Auger capture and light, so a real one can be far larger. The carrier is taken to be in its band, though many oxides trap holes by themselves. A host's atom between the sites, with an empty site beside it, has sometimes just swung aside by about 1 Å, with its bonds whole. A small v is a vacancy.", "notes_with_values_in_HSE06_unless_they_name_another_method": ["Some of these results are doubtful; see the notes after them."], "band_gap_eV": {"HSE06": 7.82, "DD-r²SCAN": 10.58, "HISS": 8.97, "r²SCAN": 6.61}, "level_above_valence_band_eV": {"HSE06": 0.57, "DD-r²SCAN": 2.19, "HISS": 1.19, "r²SCAN": -0.18}, "distance_between_the_minima_u½Å": {"HSE06": 4.53, "DD-r²SCAN": 4.03, "HISS": 4.28, "r²SCAN": 4.35}, "longest_move_of_an_atom_Å": {"HSE06": 0.49, "DD-r²SCAN": 0.4, "HISS": 0.44, "r²SCAN": 0.48}, "part_of_each_relaxation_energy_from_ions_beyond_the_cell_eV": 0.33, "states": [{"charge": 2, "net_spin_μB": 1, "structure_in_HSE06": "One K lies between the sites, with 7 O at 2.41 to 2.98 Å, 2 Si at 2.92 to 3.09 Å and 1 S at 2.98 Å. One S lies 0.90 Å from a 2-fold site of O, with 2 Si at 2.21 to 2.25 Å, 3 O at 2.68 to 2.85 Å and 1 K at 2.98 Å. Those two atoms are 2.98 Å apart.", "relaxation_energy_eV": {"HSE06": 1.12, "DD-r²SCAN": 1.23, "HISS": 1.22, "r²SCAN": 0.84}, "phonon_energy_meV": {"HSE06": 21, "DD-r²SCAN": 23, "HISS": 22, "r²SCAN": 20}, "Huang_Rhys_factor": {"HSE06": 41.0, "DD-r²SCAN": 42.0, "HISS": 43.0, "r²SCAN": 28.0}}, {"charge": 1, "net_spin_μB": 0, "structure_in_HSE06": "One K lies between the sites, with 7 O at 2.41 to 2.92 Å, 1 S at 2.84 Å and 2 Si at 2.89 to 2.99 Å. One S lies 0.62 Å from a 2-fold site of O, with 2 Si at 2.10 to 2.11 Å and 1 K at 2.84 Å. Those two atoms are 2.84 Å apart.", "relaxation_energy_eV": {"HSE06": 1.35, "DD-r²SCAN": 1.38, "HISS": 1.39, "r²SCAN": 1.26}, "phonon_energy_meV": {"HSE06": 19, "DD-r²SCAN": 23, "HISS": 21, "r²SCAN": 19}, "Huang_Rhys_factor": {"HSE06": 55.0, "DD-r²SCAN": 48.0, "HISS": 52.0, "r²SCAN": 51.0}}], "electron_capture": {"reaction": "S_O–K_i(+2) + e⁻ → S_O–K_i(+1)", "centre": "attractive", "energy_released_eV": {"HSE06": 7.26, "DD-r²SCAN": 8.39, "HISS": 7.78, "r²SCAN": 6.79}, "barrier_on_the_curves_eV": {"HSE06": "over 2.5", "DD-r²SCAN": "over 2.5", "HISS": "over 2.5", "r²SCAN": "over 2.5"}, "Marcus's_barrier_eV": {"HSE06": "over 2.5", "DD-r²SCAN": "over 2.5", "HISS": "over 2.5", "r²SCAN": "over 2.5"}, "emitted_light_eV": {"HSE06": 5.9, "DD-r²SCAN": 7.01, "HISS": 6.39, "r²SCAN": 5.53}, "its_width_at_0_K_eV": {"HSE06": 0.6, "DD-r²SCAN": 0.61, "HISS": 0.61, "r²SCAN": 0.59}, "absorbed_light_that_frees_the_carrier_eV": {"DD-r²SCAN": 9.62}, "doubts_on_the_cross_section": "In HSE06 the capture releases over three times its relaxation energy, where one vibration gives far too little, and other routes usually take over. An attractive centre often captures much faster through its hydrogen-like states.", "direct_multiphonon_cross_section_at_300_K_cm²": {"HSE06": "under 1e-24", "DD-r²SCAN": "under 1e-24", "HISS": "under 1e-24", "r²SCAN": "under 1e-24"}, "in_HSE06": {"coupling_eV_per_u½Å": 0.047, "coupling_taken_at": "S_O–K_i(+1)", "Sommerfeld_factor_at_300_K": 51.0}}, "hole_capture": {"reaction": "S_O–K_i(+1) + h⁺ → S_O–K_i(+2)", "centre": "repulsive", "energy_released_eV": {"HSE06": 0.57, "DD-r²SCAN": 2.19, "HISS": 1.19, "r²SCAN": -0.18}, "barrier_on_the_curves_eV": {"HSE06": 0.09, "HISS": 0.0}, "Marcus's_barrier_eV": {"HSE06": 0.09, "DD-r²SCAN": 0.15, "HISS": 0.0, "r²SCAN": 0.36}, "emitted_light_eV": {"DD-r²SCAN": 0.96}, "its_width_at_0_K_eV": {"DD-r²SCAN": 0.56}, "absorbed_light_that_frees_the_carrier_eV": {"HSE06": 1.92, "DD-r²SCAN": 3.57, "HISS": 2.58, "r²SCAN": 1.08}, "doubts_on_the_cross_section": "A point charge overstates the repulsion of so heavy or weakly screened a carrier.", "direct_multiphonon_cross_section_at_300_K_cm²": {"HSE06": "under 1e-24", "DD-r²SCAN": "under 1e-24", "HISS": 3.5e-24, "r²SCAN": "under 1e-24"}, "in_HSE06": {"coupling_eV_per_u½Å": 0.01, "coupling_taken_at": "S_O–K_i(+2)", "Sommerfeld_factor_at_300_K": 4.2e-10}}, "agreement_between_methods": {"the_level_lies": {"in the gap's lower half": "HSE06, DD-r²SCAN and HISS", "outside the gap": "r²SCAN"}, "the_lower_barrier_on_the_curves_is": {"the hole's": "HSE06, DD-r²SCAN, HISS and r²SCAN"}, "the_electron's_capture_is": {"inverted": "HSE06, DD-r²SCAN, HISS and r²SCAN"}, "the_hole's_capture_is": {"not inverted": "HSE06, HISS and r²SCAN", "inverted": "DD-r²SCAN"}, "range_of_λ_among_the_hybrids_as_percent_of_its_mean": 5}, "atoms_in_HSE06": {"orbital_that_takes_the_carrier": "By Löwdin's projections at x = 0.4 and one k-point, which can make like atoms differ, it has 77% on S1 (mostly p) and 6% on O1 (mostly p), and 0% on the half of the atoms that is furthest from the defect.", "bonds_and_near_distances_that_change_most_Å_from_+2_to_+1": ["O3–K1 3.257 → 3.531", "O2–K1 2.983 → 2.784", "K1–S1 2.979 → 2.837", "Si2–S1 2.254 → 2.111", "O4–K1 3.197 → 3.306", "Si1–S1 2.209 → 2.100"], "columns": "atom | place at x = 0, in Å from the defect's middle | move to x = 1, in Å | moments at x = 0 and 1, in μB | Bader charges likewise", "nearest_atoms": ["K1 | -0.42 -0.93 1.08 | -0.09 0.03 0.23 | 0.02 0.00 | 0.85 0.83", "S1 | 0.42 0.93 -1.08 | -0.40 -0.27 0.09 | 0.73 0.00 | -0.77 -1.44", "Si1 | 1.48 -0.98 -1.42 | -0.13 0.04 0.09 | 0.02 0.00 | 3.24 3.24", "Si2 | 0.16 2.09 0.83 | 0.01 -0.15 -0.16 | 0.02 0.00 | 3.25 3.24", "O1 | 2.70 2.10 -1.88 | 0.04 0.04 -0.02 | 0.09 0.00 | -1.62 -1.68", "O2 | -2.70 -0.20 2.87 | 0.06 0.05 0.07 | 0.00 0.00 | -1.67 -1.68", "O3 | 0.31 -1.95 -1.92 | 0.04 -0.14 0.03 | 0.01 0.00 | -1.66 -1.68", "O4 | 1.50 -3.40 1.73 | 0.05 -0.05 0.04 | 0.00 0.00 | -1.68 -1.68"]}, "curves_in_HSE06": {"columns": "x | Q in u½Å | the cell's energy in eV above its own minimum, of S_O–K_i(+2) | of S_O–K_i(+1). Brackets mark a point that the curve leaves out, as one charge's electrons are changing their state there or before it, and a dash one that wasn't obtained.", "points": ["-1.33 | -6.05 | 2.638 | 7.337", "-1.02 | -4.64 | 1.431 | 5.120", "-0.70 | -3.19 | 0.629 | 3.380", "-0.38 | -1.71 | 0.166 | 2.061", "0.00 | 0.00 | 0.000 | 1.019", "0.20 | 0.91 | 0.041 | 0.634", "0.40 | 1.81 | 0.154 | 0.348", "0.60 | 2.72 | 0.326 | 0.152", "0.80 | 3.63 | 0.543 | 0.037", "1.00 | 4.53 | 0.792 | 0.000", "1.39 | 6.28 | (1.326) | 0.136", "1.81 | 8.21 | (1.990) | 0.606", "2.23 | 10.09 | – | 1.419", "2.64 | 11.95 | – | 2.629"]}, "host_crystal": {"primitive_cell_Å": ["4.9192 0.0000 0.0000", "-2.4596 4.2602 0.0000", "0.0000 0.0000 5.4160"], "supercell_matrix": [[-2, 1, 0], [-2, -3, 0], [2, 1, 2]], "nearest_image_Å": 13, "means_over_directions_in_r²SCAN": {"optical_permittivity": 2.4, "static_permittivity": 4.5, "mean_longitudinal_optical_phonon_meV": 124}, "masses_of_one_band_and_valley_in_HSE06": {"electron": {"density_of_states": 0.49, "harmonic_mean": 0.49}, "hole": {"density_of_states": 4.2, "harmonic_mean": 3.0}}}, "notes_on_the_results": {"notes_with_values_in_HSE06_unless_they_name_another_method": ["The search for starts, in HSE06 or r²SCAN, met a state well under its own lowest S_O–K_i(+2), at this charge or another, in which the host had rearranged further or another defect had formed. That state wasn't taken as a start.", "In the search for starts this pair at +2 lay above its separated parts at every Fermi level, so there it isn't bound, and would last only while they can't move.", "In r²SCAN the level lies outside the gap, so one of the two charges would give up its carrier to a band.", "In r²SCAN the relaxation energy of S_O–K_i(+2) is from a calculated point that the curves leave out, where the carrier has partly spread. The extended curve passes above it, at 1.07 eV, since the spreading lowers that point and the extension can overshoot.", "A level that involves a strongly relaxed state can depend on the cell. "]}, "run_times": ["HSE06 relaxation and search for lower electronic states in our DFT code, 3 runs (145 atoms): 18 to 26 s each on one H100.", "HSE06 in our DFT code: both charges' relaxations, the points of both curves, and the searches for lower electronic states (145 atoms): 135 s on one H100.", "HSE06 relaxation of the perfect supercell, and band edges in the primitive cell, in our DFT code (144 atoms): 15 s on one H200.", "HSE06 electron–phonon couplings with the band edges in our DFT code (145 atoms): 106 s on one H100.", "DD-r²SCAN in our DFT code: both charges' relaxations, the points of both curves, and the searches for lower electronic states (145 atoms): 208 s on one H100.", "DD-r²SCAN relaxation of the perfect supercell, and band edges in the primitive cell, in our DFT code (144 atoms): 14 s on one H200.", "HISS in our DFT code: both charges' relaxations, the points of both curves, and the searches for lower electronic states (145 atoms): 198 s on one H100.", "HISS relaxation of the perfect supercell, and band edges in the primitive cell, in our DFT code (144 atoms): 24 s on one H200.", "r²SCAN in our DFT code: both charges' relaxations, the points of both curves, and the searches for lower electronic states (145 atoms): 496 s on 32 vCPUs (AMD EPYC 9755).", "r²SCAN relaxation of the perfect supercell, and band edges in the primitive cell, in our DFT code (144 atoms): 10 s on 32 vCPUs (AMD EPYC)."]}